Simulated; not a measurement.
{"formula": "TaGe", "space_group": "P2_13", "property": "phonon-limited electrical resistivity", "method": {"name": "Harmonic phonons and their coupling to the electrons by linear response in PBEsol, with spin–orbit coupling, and then the Boltzmann equation, whose result our own script scales to the converged plasma energy", "program": "dft", "known_error": "In our tests on 16 heavy metals it gave 0.6 to 1.3 times the measured resistivities, and typically 0.85 times."}, "notes": ["The mesh of phonons stands for a supercell 15 Å wide. The electrons' smearing of 0.4 eV, with which the phonons were calculated, can hide a weak charge-density wave. For the sums over the Fermi surface, the phonons and their coupling were interpolated onto a much denser mesh.", "The wire is a square one along an edge of the cubic cell, whose walls scatter every electron diffusely. Wires in other directions may differ: in our two tests on cubic metals, they gave up to 7% more in NiAl, and about twice as much in ReO₃.", "In our tests on 19 superconductors, which were without spin–orbit coupling, λ in PBEsol missed the value inferred from experiment by a factor of 1.4 on average.", "It's in PBEsol since we don't run r²SCAN's linear response with spin–orbit coupling."], "caution": "Some of these results are doubtful; see the notes after them.", "structure": {"cell": {"a": 5.109}, "sites": [["Ta", "4a", 0.1108, 0.1108, 0.1108], ["Ge", "4a", 0.4032, 0.4032, 0.4032]], "relaxed_in": "r²SCAN", "starting_structure": "a calculated one from the Alexandria database"}, "values": {"resistivity_300K_microohm_cm": 22, "resistivity_rise_300K_percent_per_K": 0.36, "resistivity_77K_microohm_cm": 3.7, "resistivity_of_8nm_wire_along_best_of_three_axes_300K_microohm_cm": 46, "current_weighted_mean_free_path_300K_nm": 8.1, "drude_lifetime_300K_fs": 13, "electronic_thermal_conductivity_by_wiedemann_franz_300K_W_per_m_K": 33, "plasma_energy_eV": 4.0, "root_mean_square_fermi_speed_1e6_m_per_s": 0.55, "states_of_both_spins_at_fermi_level_per_eV_per_atom": 0.34, "electron_phonon_coupling_lambda": 0.32, "transport_electron_phonon_coupling": 0.32, "phonon_energy_below_which_half_of_the_transport_coupling_lies_meV": 16, "phonon_energy_below_which_half_of_the_resistivity_at_77K_lies_meV": 14}, "ground_state": {"method": "r²SCAN", "program": "dft", "energy_above_hull_meV_per_atom": 18, "magnetic_order": "none"}, "notes_on_the_results": {"notes": ["The values aren't for the structure given, but for the one to which it relaxes again in PBEsol without spin–orbit coupling, where its volume is 1.5% smaller.", "In μΩ cm, the resistivity is 1207 times the transport coupling, λ_tr, over the square of the plasma energy in eV, times 0.96 for how fully 300 K excites the phonons, and times 0.99 for the rest: the current favours the states that scatter least, and the bands change within kT of the Fermi level. The rise with temperature and the value at 77 K are by Ziman's formula, which at 77 K lay 10 to 80% above the full Boltzmann equation in our tests.", "The mean free path isn't scaled to the converged plasma energy, and its convergence with the mesh for the Fermi surface wasn't checked. With an eighth of the points on the mesh for the Fermi surface, the resistivity comes out within 1%, and the wire's differs by under 1%. The full mesh's density of states is within 3% of the converged one. The phonons' own mesh wasn't refined. The phonons were calculated directly at none of the wavevectors that would double the primitive cell, so an instability there could be missed."]}, "run_times": {"this_property": ["PBEsol single point, 2 runs (8 atoms): 2 s (5×5×5 k-mesh) and 10 s (686 k-points) on 4 vCPUs.", "PBEsol relaxation (8 atoms, 250 k-points, 5 steps): 7 s on 4 vCPUs (Intel Xeon 6975P-C).", "PBEsol+SOC DFPT electron–phonon coupling with its ground state, Boltzmann resistivity and Eliashberg equations (8 atoms, 6×6×6 k-mesh, 3×3×3 q-mesh, 16×16×16 fine k- and q-mesh): 20 min on 60 vCPUs (Intel Xeon).", "Together these used 20 vCPU-hours."]}}